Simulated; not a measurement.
{"formula": "SrHg2In2", "space_group": "I4/mmm", "property": "orbital make-up of the electronic states", "method": {"name": "r²SCAN, with Löwdin's projections of the states", "program": "our DFT code", "known_error": "In our tests on 61 crystals, our DFT code and VASP agreed within 0.05 eV on a centre and 1 point on a share nine times in ten, but another choice of orbitals often changes a share by 10 to 60% of itself, and typically moves a centre by 0.1 eV, or by 0.3 for an early metal's d and 0.7 for a metal's p."}, "notes": ["Our DFT code projects the states on free atoms' orbitals, made orthogonal by Löwdin's method, and our own script averages over energy, so counts and shares are approximate.", "A shell's centre is the mean energy of the middle 80% of its filled states, over all its element's atoms, and its marks are the means around their 10% and 90% points. Its count includes its share of the bonds, so a formally empty shell has one too.", "Energies are from the Fermi level, and states are counted down to −17 eV. A shell may have gaps between its marks, so its centre is a mean and needn't be a level. Weight in a distant band can pull a mark far out, and the centre too.", "Densities of states are of both spins, and are converged to about 5%, except beside narrow peaks and in dips. Those at the Fermi level are averaged over about 0.1 eV, so beside a steep edge they take in its tail.", "The rest of the states lies in shells that aren't named, such as most elements' outer s, or in no orbital, as between the atoms. Most metals' empty p shells aren't projected on, so their neighbours' counts and shares take in part of that weight.", "The empty d shell of Sr is projected on for the shares, and not for the counts.", "The d shell of Sr is wide enough to take in part of the neighbours' states, so its weight at the Fermi level can be too high.", "These states are calculated without spin–orbit coupling, which would split Hg 5d and In 5p."], "structure": {"cell": {"a": 4.632, "c": 12.716}, "sites": [["Sr", "2a", 0, 0, 0], ["Hg", "4e", 0, 0, 0.3908], ["In", "4d", 0, 0.5, 0.25]], "relaxed_in": "r²SCAN", "starting_structure": "a calculated one from the Materials Project"}, "values": {"filled_shells": {"Hg 5d": {"electrons_per_atom": 9.9, "centre_eV": -7.8, "lower_mark_eV": -8.5, "upper_mark_eV": -7.1}, "In 5s": {"electrons_per_atom": 1.4, "centre_eV": -5.35, "lower_mark_eV": -8.9, "upper_mark_eV": -1.8}, "In 5p": {"electrons_per_atom": 2.6, "centre_eV": -2.9, "lower_mark_eV": -7.6, "upper_mark_eV": -0.5}}, "states_at_the_fermi_level_per_eV_per_atom": 0.38, "mean_states_per_eV_per_atom_in_ranges_from_the_fermi_level": {"−1.5 to 0 eV": 0.46, "−0.3 to 0 eV": 0.4, "0 to 0.3 eV": 0.37, "0 to 1.5 eV": 0.31}, "shares_at_the_fermi_level_percent": {"In 5p": 46, "Sr 4d": 22, "In 5s": 7, "Hg 5d": 2, "the rest": 23}, "states_at_the_fermi_level_per_eV_per_atom_of_its_element": {"Sr 4d": 0.43, "Hg 5d": 0.02, "In 5s": 0.066, "In 5p": 0.44}}, "ground_state": {"method": "r²SCAN", "program": "our DFT code", "energy_above_hull_meV_per_atom": 0, "magnetic_order": "none"}, "notes_on_the_results": {"notes": ["Within 1.5 eV of the Fermi level the density of states, per eV and atom and averaged over about 0.1 eV, is highest (0.59) at −1.15 eV. It stays above half of that from −1.58 to +0.38 eV, which reaches beyond those 1.5 eV. Within 1.5 eV of the Fermi level it is lowest (0.20) at +0.70 eV."]}, "run_times": {"this_property": ["Our DFT code, r²SCAN single point with density of states, 2 runs (5 atoms, 8×8×8 k-mesh, 15×15×15 k-mesh for the density of states): 24 to 27 s each on 4 vCPUs (AMD EPYC).", "Of these, the runs added for the analysis of the shells (methods run: r²SCAN) used 96 vCPU-seconds.", "Of these, the runs added for the analysis of the Fermi level (methods run: r²SCAN) used 1.8 vCPU-minutes.", "A calculation may also rest on runs that weren't added for it."]}}